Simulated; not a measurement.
{"material": "amorphous SiO₂/largely crystalline HfO₂ with an oxide layer of 50% Lu and 50% Mg", "family": "dipole layers between amorphous silica and largely crystalline hafnia", "design": {"dopant": "Mg", "codopant": "Lu", "share": 50}, "added_cations_1e14_per_cm2": {"Lu": 3.63, "Mg": 3.63}, "method": "Learned potentials made this structure. NEP89 quenched the two films, and PET-MAD relaxed them, and then, with every mass set to 25 u, melted the middle of the stack at 5000 K, held it at 3200 K for 4.5 ps, cooled it to 1400 K in 9 ps and then to 100 K, and relaxed it. r²SCAN at 500 eV (PAW, Γ point, dipole correction) then relaxed it for up to 12 steps, towards 0.12 eV/Å. Atoms tagged 0 stayed where the potentials put them, and those tagged 2 moved as one body. The undoped stacks' and crystalline oxides' values were calculated beforehand in the DFT code, with the same PAW files. A threshold shift is the vacuum step of a blank, which is the same stack with a layer of HfO₂, less this stack's.", "check_against_measurements": "This method missed its check: for six elements, differences between mean shifts were 0.32 V off, where 0.25 was allowed and predicting no change gives 0.44. That supports a large change's direction, and not its size. The other quantities are unchecked. No measured shift was compared for Lu.", "limits": "There is no silicon channel, gate metal or fixed charge, and the layer was put at the interface by hand. The potentials have no explicit long-range electrostatics. PET-MAD's energies favour large dipoles more than r²SCAN's do, so it probably exaggerates differences between layers. The slab's free faces can set its gap. The melt's height is fixed by an assumed volume for each oxide, which the added thickness mostly repeats.", "note": "This is one small glass. Its step scatters from glass to glass by 0.6 to 1.2 V, depending on the layer, so only the mean of many is a prediction. A state's shares are as the DFT code divides it among the atoms, and another division would give other shares.", "zero_of_the_shifts": "The blank only adds HfO₂ to HfO₂, which should shift nothing, yet its vacuum step lies 0.26 ± 0.05 V from that of the stack with no layer, for an unknown cause. So the zero of these shifts is unsure by about that much, and those from the blank were mostly more negative than the measured ones.", "threshold_shift_of_all_cells_V": {"mean": -0.289, "standard_error": 0.077, "cells": 128, "mean_from_the_stack_with_no_layer": -0.025}, "r2SCAN": {"vacuum_step_hafnia_less_silica_eV": -2.159, "slab_gap_eV": 3.699, "highest_filled_state_shares": {"O": 0.93, "Si": 0.01, "Hf": 0.03, "Mg": 0.0, "Lu": 0.03}, "lowest_empty_state_shares": {"O": 0.38, "Si": 0.0, "Hf": 0.61, "Mg": 0.0, "Lu": 0.0}, "threshold_shift_V": 0.457, "largest_force_left_eV_per_angstrom": 0.116, "dopants": {"Lu": {"effective_coordination_number": 4.7, "oxygen_bond_angstrom": 2.175, "share_of_its_oxygens_on_Si": 0.71, "share_of_its_oxygens_on_Hf": 0.41}, "Mg": {"effective_coordination_number": 4.76, "oxygen_bond_angstrom": 2.059, "share_of_its_oxygens_on_Si": 0.44, "share_of_its_oxygens_on_Hf": 0.62}}, "Si_O_Si_bridges": 38, "oxygens_on_one_Si": 19, "O_O_bonds": 0}, "structure_from_the_learned_potentials": {"cell_angstrom": [10.5, 10.5, 28.0], "elements": "O O O O O Si Si Si Si O Si Si O O O O O O O O Si Si O O Si Si O O O O Si O O Si Si O O Si O O Si Si Si Si O Si O O O O O O Si Si O O O Si O O O O O Si O O O O O Si O O Hf O Hf Hf Hf Hf O O O O O O O O O O O Hf O O O O O O O O O O O O O O Hf Hf Hf O O O O O Hf Hf Hf O O O O O Hf Hf Hf Hf Hf Hf O Hf O Hf Hf O O O O O Hf Hf O O Hf O O O Mg O O O Mg O O O Lu O O Lu Lu O Lu Mg O Mg", "tags": "011010011110010011100101011000111100001111111011100001110000000000111001221111211121211221222121121212211212212121211212122122221122111121222112111111111111111111", "positions_angstrom": [[1.5, 6.109, 8.355], [9.724, 4.641, 12.034], [0.807, 10.158, 11.055], [9.453, 1.032, 5.028], [0.393, 8.042, 12.454], [4.208, 8.184, 6.034], [9.647, 2.476, 5.823], [7.547, 5.928, 15.416], [10.415, 8.817, 11.156], [4.281, 9.802, 10.963], [8.204, 4.7, 9.166], [3.072, 6.487, 8.222], [7.533, 4.379, 7.725], [9.153, 6.265, 15.343], [8.498, 3.562, 5.41], [2.8, 2.696, 7.348], [1.917, 1.434, 9.475], [5.215, 0.422, 13.257], [4.936, 5.87, 12.124], [9.347, 2.106, 7.386], [7.524, 4.675, 6.138], [4.76, 0.978, 14.814], [7.769, 8.031, 7.467], [0.191, 2.18, 11.306], [6.704, 9.218, 7.497], [0.053, 6.791, 8.688], [9.705, 3.455, 15.954], [3.265, 4.152, 5.263], [8.193, 6.123, 5.754], [9.105, 8.671, 5.227], [9.471, 3.238, 11.245], [8.262, 6.901, 12.688], [9.622, 0.667, 9.446], [7.899, 8.45, 12.562], [9.963, 10.041, 5.54], [0.976, 9.902, 5.02], [5.645, 8.907, 6.312], [2.952, 1.328, 8.212], [6.323, 0.825, 10.556], [6.829, 5.074, 14.264], [3.571, 6.066, 11.352], [4.824, 9.458, 12.469], [0.54, 1.009, 10.228], [1.846, 1.255, 15.671], [9.381, 5.823, 9.144], [2.338, 2.895, 5.791], [7.662, 1.637, 14.315], [3.604, 6.516, 9.814], [7.074, 5.112, 10.197], [3.351, 7.867, 7.387], [0.69, 3.065, 5.659], [9.98, 10.101, 7.162], [4.397, 5.188, 5.901], [5.264, 10.464, 9.748], [5.896, 9.204, 8.912], [8.095, 2.783, 11.975], [5.934, 4.643, 5.698], [2.359, 10.478, 5.636], [3.961, 5.355, 7.47], [3.424, 9.337, 5.214], [2.252, 0.192, 7.268], [2.692, 1.472, 5.041], [4.458, 0.77, 8.476], [8.807, 7.499, 6.36], [10.143, 7.243, 7.223], [4.354, 6.725, 5.286], [0.178, 7.965, 9.789], [9.09, 3.431, 9.686], [8.786, 9.19, 11.362], [9.003, 0.622, 7.944], [7.481, 0.161, 7.514], [2.225, 5.757, 12.094], [3.93, 4.997, 22.551], [5.08, 3.246, 22.976], [7.907, 8.655, 18.864], [5.695, 3.108, 17.142], [0.133, 6.686, 16.723], [8.968, 1.609, 15.667], [10.33, 3.255, 22.98], [3.95, 10.04, 19.101], [10.157, 1.536, 17.754], [1.858, 3.224, 19.134], [2.638, 3.253, 22.926], [9.317, 10.159, 19.209], [5.4, 4.997, 21.162], [7.457, 2.085, 17.142], [1.585, 6.753, 19.316], [5.399, 8.499, 21.159], [10.326, 10.254, 22.974], [2.848, 1.193, 18.877], [7.884, 10.253, 22.925], [7.926, 8.502, 20.968], [5.401, 1.5, 21.157], [6.561, 3.449, 19.175], [2.635, 10.25, 22.922], [9.232, 3.303, 19.183], [6.446, 8.567, 17.497], [2.679, 1.505, 20.967], [1.415, 10.101, 19.293], [2.677, 8.504, 20.962], [1.877, 2.849, 15.98], [5.077, 10.249, 22.972], [5.074, 6.747, 22.974], [4.546, 1.794, 17.998], [5.235, 6.96, 17.099], [1.265, 10.255, 21.449], [0.031, 9.98, 17.544], [7.928, 5.001, 20.97], [10.326, 6.752, 22.976], [1.424, 6.401, 14.987], [7.883, 6.756, 22.925], [8.683, 10.247, 16.597], [6.518, 3.249, 21.45], [8.354, 1.439, 18.898], [1.268, 3.256, 21.451], [6.684, 7.343, 15.342], [7.074, 6.734, 19.307], [7.93, 1.505, 20.969], [6.804, 10.435, 19.267], [7.887, 3.253, 22.927], [2.841, 5.186, 18.9], [3.927, 8.498, 22.548], [9.178, 8.502, 22.553], [7.944, 4.928, 18.867], [6.514, 6.749, 21.45], [9.181, 5.002, 22.554], [2.633, 6.754, 22.918], [3.933, 1.499, 22.55], [9.698, 5.38, 17.965], [0.169, 3.534, 17.654], [6.516, 10.25, 21.45], [0.149, 8.504, 21.163], [4.122, 6.792, 18.856], [9.463, 8.046, 17.725], [2.046, 0.527, 17.129], [3.88, 8.42, 16.916], [9.181, 1.504, 22.554], [2.759, 8.454, 18.691], [0.151, 1.508, 21.163], [2.678, 4.999, 20.965], [1.263, 6.753, 21.447], [8.029, 9.495, 13.775], [4.95, 2.555, 15.286], [0.149, 5.003, 21.161], [5.349, 6.835, 13.809], [1.601, 5.171, 17.252], [4.235, 4.62, 17.398], [6.262, 8.634, 12.228], [5.373, 10.271, 17.781], [4.215, 6.371, 15.37], [1.343, 8.382, 16.995], [6.983, 5.255, 16.898], [2.876, 4.721, 15.585], [4.011, 8.471, 13.461], [0.379, 0.7, 15.257], [7.399, 0.834, 12.411], [7.43, 4.945, 12.214], [5.557, 0.01, 15.815], [0.244, 6.172, 13.133], [7.213, 9.327, 15.59], [3.113, 0.762, 14.758], [2.896, 7.974, 15.188]]}, "structure_after_r2SCAN": {"cell_angstrom": [10.5, 10.5, 28.0], "elements": "O O O O O Si Si Si Si O Si Si O O O O O O O O Si Si O O Si Si O O O O Si O O Si Si O O Si O O Si Si Si Si O Si O O O O O O Si Si O O O Si O O O O O Si O O O O O Si O O Hf O Hf Hf Hf Hf O O O O O O O O O O O Hf O O O O O O O O O O O O O O Hf Hf Hf O O O O O Hf Hf Hf O O O O O Hf Hf Hf Hf Hf Hf O Hf O Hf Hf O O O O O Hf Hf O O Hf O O O Mg O O O Mg O O O Lu O O Lu Lu O Lu Mg O Mg", "tags": "011010011110010011100101011000111100001111111011100001110000000000111001221111211121211221222121121212211212212121211212122122221122111121222112111111111111111111", "positions_angstrom": [[1.5, 6.109, 8.355], [9.649, 4.532, 12.045], [0.762, 10.144, 11.083], [9.453, 1.032, 5.028], [0.306, 8.011, 12.44], [4.208, 8.184, 6.034], [9.647, 2.476, 5.823], [7.567, 5.86, 15.244], [10.394, 8.782, 11.119], [4.226, 9.75, 10.861], [8.23, 4.727, 9.138], [3.072, 6.487, 8.222], [7.533, 4.379, 7.725], [9.174, 6.196, 15.158], [8.498, 3.562, 5.41], [2.8, 2.696, 7.348], [1.921, 1.408, 9.481], [5.256, 0.324, 13.086], [4.85, 5.699, 12.089], [9.347, 2.106, 7.386], [7.524, 4.675, 6.138], [4.789, 0.905, 14.607], [7.769, 8.031, 7.467], [0.202, 2.159, 11.297], [6.704, 9.218, 7.497], [0.068, 6.804, 8.68], [9.716, 3.406, 15.74], [3.265, 4.152, 5.263], [8.193, 6.123, 5.754], [9.105, 8.671, 5.227], [9.467, 3.188, 11.164], [8.188, 6.759, 12.548], [9.614, 0.664, 9.452], [7.846, 8.309, 12.397], [9.963, 10.041, 5.54], [0.976, 9.902, 5.02], [5.645, 8.907, 6.312], [2.952, 1.328, 8.212], [6.304, 0.761, 10.476], [6.806, 4.948, 14.176], [3.492, 5.962, 11.323], [4.81, 9.377, 12.334], [0.543, 0.982, 10.227], [1.873, 1.2, 15.423], [9.364, 5.892, 9.17], [2.338, 2.895, 5.791], [7.708, 1.534, 14.098], [3.581, 6.49, 9.816], [7.065, 5.105, 10.139], [3.351, 7.867, 7.387], [0.69, 3.065, 5.659], [9.98, 10.101, 7.162], [4.397, 5.188, 5.901], [5.227, 10.413, 9.691], [5.874, 9.156, 8.886], [8.048, 2.668, 11.752], [5.934, 4.643, 5.698], [2.359, 10.478, 5.636], [3.961, 5.355, 7.47], [3.424, 9.337, 5.214], [2.252, 0.192, 7.268], [2.692, 1.472, 5.041], [4.458, 0.77, 8.476], [8.807, 7.499, 6.36], [10.143, 7.243, 7.223], [4.354, 6.725, 5.286], [0.256, 7.986, 9.755], [9.185, 3.484, 9.605], [8.738, 9.072, 11.209], [9.003, 0.622, 7.944], [7.481, 0.161, 7.514], [2.139, 5.658, 12.045], [3.949, 4.927, 22.298], [5.099, 3.176, 22.723], [7.94, 8.588, 18.624], [5.717, 3.043, 16.889], [0.179, 6.62, 16.556], [9.008, 1.542, 15.445], [10.349, 3.186, 22.727], [3.969, 9.99, 18.895], [10.177, 1.465, 17.512], [1.884, 3.149, 18.895], [2.657, 3.184, 22.674], [9.34, 10.099, 18.983], [5.42, 4.927, 20.909], [7.482, 2.026, 16.9], [1.595, 6.684, 19.057], [5.418, 8.429, 20.907], [10.346, 10.185, 22.722], [2.871, 1.137, 18.624], [7.904, 10.183, 22.673], [7.946, 8.433, 20.715], [5.42, 1.43, 20.904], [6.586, 3.368, 18.943], [2.654, 10.18, 22.67], [9.252, 3.22, 18.946], [6.477, 8.502, 17.276], [2.698, 1.436, 20.715], [1.439, 10.035, 19.047], [2.696, 8.434, 20.71], [1.907, 2.79, 15.734], [5.096, 10.179, 22.72], [5.094, 6.677, 22.722], [4.567, 1.735, 17.756], [5.257, 6.896, 16.904], [1.284, 10.186, 21.197], [0.059, 9.914, 17.324], [7.947, 4.932, 20.718], [10.345, 6.682, 22.723], [1.422, 6.344, 14.826], [7.902, 6.686, 22.673], [8.704, 10.184, 16.383], [6.538, 3.18, 21.198], [8.368, 1.37, 18.651], [1.288, 3.186, 21.199], [6.699, 7.265, 15.148], [7.095, 6.669, 19.071], [7.949, 1.435, 20.716], [6.824, 10.37, 19.027], [7.906, 3.183, 22.674], [2.868, 5.111, 18.649], [3.947, 8.428, 22.296], [9.197, 8.432, 22.301], [7.979, 4.851, 18.637], [6.534, 6.679, 21.198], [9.2, 4.932, 22.302], [2.653, 6.684, 22.666], [3.952, 1.429, 22.298], [9.738, 5.312, 17.776], [0.193, 3.46, 17.419], [6.535, 10.181, 21.197], [0.169, 8.434, 20.911], [4.14, 6.723, 18.643], [9.505, 7.987, 17.512], [2.061, 0.474, 16.886], [3.928, 8.385, 16.729], [9.201, 1.435, 22.302], [2.791, 8.398, 18.469], [0.17, 1.438, 20.911], [2.698, 4.929, 20.713], [1.283, 6.683, 21.194], [8.004, 9.353, 13.606], [4.992, 2.482, 15.041], [0.168, 4.933, 20.909], [5.349, 6.804, 13.653], [1.632, 5.085, 17.02], [4.266, 4.549, 17.163], [6.206, 8.485, 12.081], [5.385, 10.199, 17.571], [4.214, 6.332, 15.196], [1.39, 8.326, 16.755], [7.026, 5.204, 16.726], [2.883, 4.672, 15.313], [3.98, 8.407, 13.323], [0.41, 0.66, 14.99], [7.472, 0.681, 12.217], [7.322, 4.752, 12.132], [5.576, -0.05, 15.624], [0.093, 6.118, 13.084], [7.222, 9.263, 15.404], [3.144, 0.698, 14.529], [2.881, 7.934, 15.027]]}, "run_times": ["melt and quench of 2 cells with the learned potential PET-MAD, 64 runs (162 atoms): 2,270 to 4,951 s each on 4 vCPUs (AMD EPYC, Intel Xeon).", "r²SCAN relaxation, 128 runs (162 atoms): 87 to 965 s each on 16 vCPUs (AMD EPYC, Intel Xeon).", "HSE06 single point, 4 runs (162 atoms): 624 to 1,263 s each on 16 vCPUs (AMD EPYC, Intel Xeon)."]}